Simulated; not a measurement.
{"formula": "SrCuScS3", "space_group": "Cmcm", "property": "point defect", "of": {"defect": "Sc on Cu's site"}, "method": {"name": "r²SCAN supercell at one k-point, searched from several starting structures in PBEsol, corrected for its size, and set against HSE06's band edges", "program": "VASP 6.6.1, with our DFT code for the band edges and the permittivity, and pydefect 0.10.1 for the correction"}, "notes": ["Charges from +2 to 0 were calculated, in a supercell of 60 atoms whose images lie 9.7 Å apart. There, at one mean-value k-point, away from Γ, VASP relaxed eight defect structures with PBEsol, and then, with r²SCAN, the best at each charge that the defect held. A relaxation stops, often at its first step in the second functional, once it is predicted to gain under 4 meV more in the first or 8 meV in the second, and that gain is counted. One that runs out of steps may have up to 50 meV left. The size correction (after Kumagai and Oba) uses a static permittivity of 13 to 21 by axis.", "Where Sc has a partly filled d or f shell, its levels are less sure, since r²SCAN misplaces such a shell.", "Only the nearest neighbours are listed, so longer bonds may be left out.", "The remaining notes are on the crystal's structure and ground state.", "r²SCAN puts Cu's and Ag's filled d levels too high, so such a compound's gap is typically 0.6 to 1.1 eV too narrow, and can close."], "caution": "Some of these results are doubtful; see the notes after them.", "structure": {"cell": {"a": 3.827, "b": 12.906, "c": 9.744}, "sites": [["Sr", "4c", 0, 0.2522, 0.25], ["Cu", "4c", 0, 0.5292, 0.25], ["Sc", "4a", 0, 0, 0], ["S", "4c", 0, 0.9275, 0.25], ["S", "8f", 0, 0.3679, 0.5587]], "relaxed_in": "r²SCAN", "starting_structure": "a calculated one, made by putting other elements into a structure from the Materials Project or the Crystallography Open Database and relaxing it with the learned potential PET-OMat"}, "values": {"host_band_gap_eV": 1.89, "stable_charges": [2, 1], "further_charges_may_be_stable": true, "transition_levels": [{"charges": "+2/+1", "above_valence_band_eV": null, "below_conduction_band_eV": null}], "formation_energy_with_fermi_level_at_valence_band_top_eV": {"+2": 0.1, "+1": null}, "formation_energy_with_fermi_level_in_mid_gap_eV": 1.99, "growth_for_these_energies": {"favours_the_defect": "most", "chemical_potentials_from_elements_at_0_K_eV": {"Sc": -3.77, "Cu": 0.0}, "in_equilibrium_with": ["elemental Cu", "solid SrS from the Materials Project", "solid SrSc₂S₄ from the Materials Project"]}, "opposite_growth": {"chemical_potentials_from_elements_at_0_K_eV": {"Sc": -5.31, "Cu": -0.2}, "in_equilibrium_with": ["solid SrS from the Materials Project", "solid CuS from the Materials Project"], "adds_to_formation_energy_eV": 1.35}, "unpaired_electrons": {"+2": 0, "+1": 1}}, "ground_state": {"method": "r²SCAN", "program": "our DFT code", "energy_above_hull_meV_per_atom": 0, "magnetic_order": "none"}, "notes_on_the_results": {"notes": ["Aligned by the mean electrostatic potential, HSE06's valence-band top lies 0.56 eV below r²SCAN's, and its conduction-band bottom 0.16 eV above r²SCAN's, whose gap is 1.17 eV with the supercell's settings. Unless it is said below, a deep level stays put while those edges move, so its depth changes by that edge's shift.", "It isn't known whether the defect can turn negative.", "At a charge of +2, it has 4 S at 2.38 Å, where Cu had 4 S at 2.29 to 2.32 Å. At a charge of +1 the defect has the localised electron. 36% of its orbital is on one Sc, with 45% in all on four more Sc nearby. The first Sc's 4 bonds to S, of 2.38 Å, lengthen by 0.03 Å. Farther out, two Sc at 3.29 Å move most, by 0.07 Å inwards.", "The following capture's numbers are only for information, and aren't settled, since the energy of one of its two charges isn't. At a charge of +1 the defect can capture a hole from the valence-band top, which frees 1.55 eV. The atoms then move, by 1.3 amu^½ Å in mass-weighted distance, and give 0.34 eV to phonons, so the emission peaks at 1.21 eV. Of that relaxation, 0.18 eV is the correction for the cell's size, mostly for the ions' polarisation beyond it. The motion and its forces are only those within the cell. By the forces that set off that motion, the phonons' mean energy is 36 meV, and so the Huang–Rhys factor is 9.5. That makes the band 0.26 eV wide at half its height in the cold, and 0.34 eV at 300 K. The two states' parabolas cross 1.1 eV up, which is the classical barrier to capture without light. Any error in HSE06's gap passes into these energies.", "At a charge of +1 the electron is loosely trapped. In our tests such ones came out up to 1.1 eV deeper than in HSE06, so that charge's energy and levels aren't settled. Whether a charge more negative than +1 is stable isn't known, since that turns on an energy that this method can't give.", "These numbers aren't settled, and are only for information. With the Fermi level at the valence-band top, the formation energy came out at 1.66 eV at a charge of +1 and 3.51 eV or less at 0. A bound isn't a run's energy, but that of the next charge with a weakly bound carrier added. A localised carrier's energy is from an orbital of the distorted cell without it, and moves with its band edge from r²SCAN to HSE06. Counted from the valence-band top, the runs put the level (+2/+1) at 1.55 eV."], "on_the_method": {"known_error": "This sort of defect wasn't checked systematically, but donors' levels deeper than 0.1 eV were 0.4 eV from measured ones on average, and anion vacancies' 0.6 eV; formation energies were 0.5 eV off for Schottky and Frenkel pairs, nearly all in halides, and a like calculation of neutral oxygen vacancies was 0.8 eV off."}}, "run_times": {"this_property": ["Our DFT code, r²SCAN single point (12 atoms, 48 k-points): 9 s on 4 vCPUs (Intel Xeon).", "Our DFT code, HSE06 single point with band energies (12 atoms, 96 k-points, bands at 1 k-point): 73 s on 16 vCPUs (AMD EPYC).", "Our DFT code, r²SCAN single point with band energies (12 atoms, 96 k-points, bands at 4 k-points): 16 s on 4 vCPUs (Intel Xeon).", "Our DFT code, r²SCAN DFPT Γ-point phonons, permittivity and Born charges with their ground state (12 atoms, 96 k-points, further k-points of its own for the field's response): 53 s on 16 vCPUs (AMD EPYC).", "pydefect, finite-size charge corrections, 8 runs: 2 to 5 s each on 4 vCPUs (Intel Xeon), summing to 24 s.", "Its runs, timed or not, include those on the perfect crystal, and any on an element, but not those behind its hull of competing phases."]}}